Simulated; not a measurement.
{"formula": "TmFe2O4", "space_group": "R-3m", "property": "surface energy and work function", "of": {"face": "(1 0 -1 4)", "termination": "O, with FeO at 0.99 Å beneath it as cut"}, "method": {"name": "r²SCAN on a slab", "program": "our DFT code", "known_error": "In our r²SCAN tests on four faces of Fe and Ni, work functions were 0.25 to 1.0 eV too low, and Fe's mean surface energy matched measurement; other magnets' are untested."}, "notes": ["The slab was started in the crystal's magnetic order, and no other was tried at the face.", "The surface stress is rough: in our test on one face of a metal, it went from 0.8 to 1.9 N/m with the mesh and the thickness.", "The moments are sizes, for each element's outermost atoms, however deep those lie. Each is within a sphere whose radius is about 0.4 of its atom's shortest bond, so a change in that bond at the face changes the value by that alone.", "The cut isn't flat, but goes round some atoms.", "The cut breaks 12.8 Fe–O (1.98 to 2.13 Å) and 6.4 Tm–O (2.24 Å) bonds per nm², for the two new faces together.", "The slab's atoms weren't shaken in DFT, so any distortion that orders the orbitals at the face may have been missed. In our tests with a U on six faces whose ions have a choice of orbitals, shaking lowered two surface energies, by 12 and 23%.", "The slab is bare and stoichiometric. A learned potential (PET-OMat) chose its cut and starting positions, from which r²SCAN relaxed it, with its middle held. A reconstruction may have been missed, and no other thickness was tried.", "The remaining notes are on the crystal's structure and ground state.", "Tm is calculated as trivalent, with its 4f electrons held in the core, so their moment and levels are left out. Its PAW file is pslibrary's, regenerated with an added f projector that was set by agreement with VASP.", "Without a U, r²SCAN can turn an insulating oxide or halide with moments into a metal.", "r²SCAN can give a metal moments that are too large, or that the real one lacks, and can choose the wrong order.", "r²SCAN puts the magnetic metals Cr, Fe and Co too low in energy beside many of their compounds, so this crystal's energy above the hull may be too high."], "caution": "Some of these results are doubtful; see the notes after them.", "values": {"surface_energy_J_per_m2": 1.13, "work_function_eV": 4.62, "tensile_surface_stress_averaged_over_directions_N_per_m": 0.0, "outer_atoms_move_out_from_slab_middle_A": {"O": -0.33}, "moment_within_spheres_of_topmost_atoms_μB": {"Fe": 3.65}, "their_moment_within_spheres_in_the_crystal_μB": {"Fe": 3.55}}, "structure": {"cell": {"a": 3.434, "c": 24.776}, "sites": [["Tm", "3a", 0, 0, 0], ["Fe", "6c", 0, 0, 0.2127], ["O", "6c", 0, 0, 0.1269], ["O", "6c", 0, 0, 0.2918]], "relaxed_in": "r²SCAN", "starting_structure": "a calculated one from the Materials Project", "slab": {"atoms": 28, "thickness_A": 10.8, "surface_cell": {"a": 3.41, "b": 9.19, "gamma": 90.0}}}, "ground_state": {"method": "r²SCAN", "program": "our DFT code", "energy_above_hull_meV_per_atom": 46, "magnetic_order_without_4f_moments": "antiferromagnetic", "kind_of_order_is_decided_in_this_method": false}, "notes_on_the_results": {"notes": ["Relaxed in a learned potential, the crystal itself gains a little by distorting, which may have lowered this surface energy by up to 0.07 J/m².", "In r²SCAN+U (U = 2.5 eV on Fe) the crystal is a metal. Here it's relaxed and cut without the U, which our slabs keep only for closed shells, or for magnets with a clear gap. The slab's d or f electrons may still have settled in other orbitals than the crystal's, which isn't checked directly.", "The remaining notes are on the crystal's structure and ground state.", "The magnetic order is undecided, since the states that were compared may fill their orbitals differently.", "In its magnetic order, a distortion strains the crystal by up to 0.8% and shifts atoms by up to 0.08 Å, which is averaged out in the structure that is given."]}, "run_times": {"this_property": ["The learned potential PET-OMat, first guess at the structure, which DFT may not use (14 atoms): 7 s on 4 vCPUs (AMD EPYC).", "The learned potential PET-OMat, screening and relaxations of candidate slabs, 5 runs: from 51 s (at most 96 atoms, 1 face) to 2.6 min (at most 96 atoms, 11 faces) on 16 vCPUs (AMD EPYC), summing to 7.5 min.", "Our DFT code, r²SCAN relaxation in a fixed cell, 3 runs (spin-polarised, cell with vacuum, 9 steps): from 2.5 min (28 atoms, 44 k-points) to 11 min (70 atoms, 24 k-points) on 16 vCPUs (Intel Xeon), summing to 23 min.", "Our DFT code, r²SCAN single point, 6 runs (spin-polarised): from 89 s (14 atoms, 1,248 k-points) to 5.9 min (70 atoms, 40 k-points, cell with vacuum) on 16 vCPUs (Intel Xeon), summing to 18 min.", "Together these used 13 vCPU-hours.", "These runs were for 3 cuts of its faces together."]}}